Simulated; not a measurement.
{"formula": "PbAl2O4", "space_group": "Ama2", "property": "phonon spectrum", "method": {"name": "harmonic phonons by finite displacements in r²SCAN", "program": "The DFT code for the forces and phonopy 4.13 for the dynamical matrices, with our own scripts for the force constants, their interpolation and the sums", "known_error": "In our tests of r²SCAN on insulators without moments, the highest optical frequency at Γ, without any longitudinal shift, was typically 1.3% from the measured one (91 crystals) and the entropy at 298 K 1.2% (62), with nine in ten within about 6 and 4%, but one soft polar mode was 30% too low. Those tests had phonopy's usual interpolation, and not this one, which hasn't been tested against measurement. It's least sure for the softest sound waves, which it can make too stiff or too soft, and so for the displacements, above all in layers, chains or molecules."}, "notes": ["The force constants are from frozen waves at 6 distinct wavevectors, on a superlattice that is at least 10 Å across.", "The LO–TO splitting is from Born charges and ε∞ found by perturbation theory with r²SCAN.", "The optical frequencies at Γ are without the shift of the longitudinal modes.", "The sums over the modes are given whether or not the crystal survives to each temperature, and leave out anharmonicity and thermal expansion.", "An instability between the calculated wavevectors could be missed, as could a weak one to a uniform strain.", "The Debye temperature is that of a Debye spectrum with the same mean frequency, and can lie far from the usual one, which rests on the sound waves.", "Wavevectors q are in the reciprocal axes of the conventional cell. After ≡ comes the shortest equivalent one.", "The vibrations are calculated without spin–orbit coupling, which can shift them with such heavy atoms.", "The remaining notes are on the crystal's structure and ground state.", "The gap in r²SCAN is typically 20 to 30% too narrow, by our tests.", "With spin–orbit coupling a gap in r²SCAN is usually too narrow, so it needn't be nearer the real one than the gap without."], "structure": {"cell": {"a": 8.467, "b": 9.252, "c": 5.084}, "sites": [["Pb", "4b", 0.25, 0.0299, 0], ["Al", "8c", 0.0542, 0.1718, 0.4687], ["O", "4a", 0, 0, 0.3588], ["O", "4b", 0.25, 0.1856, 0.3501], ["O", "8c", 0.0555, 0.1911, 0.8126]], "relaxed_in": "r²SCAN", "starting_structure": "a measured one from the Crystallography Open Database"}, "values": {"has_imaginary_modes": false, "highest_frequency_cm-1": 950, "optical_frequencies_at_gamma_cm-1": [51, 54, 78, 96, 99, 121, 144, 144, 151, 208, 224, 276, 288, 294, 295, 353, 365, 367, 371, 392, 413, 436, 436, 465, 471, 550, 572, 620, 624, 641, 677, 780, 801, 805, 811, 812, 863, 888, 892], "highest_longitudinal_frequency_at_gamma_cm-1": 950, "frequencies_at_zone_boundary_cm-1": {"q = (1/2, 0, 0)": [37, 37, 54, 54, 89, 89, 109, 109, 138, 138, 150, 150, 226, 226, 241, 241, 317, 317, 367, 367, 385, 385, 407, 407, 427, 427, 479, 479, 559, 559, 622, 622, 674, 674, 798, 798, 804, 804, 876, 876, 889, 889], "q = (0, 0, 1) ≡ (0, 1, 0)": [40, 53, 54, 64, 87, 97, 98, 150, 161, 203, 207, 212, 228, 232, 235, 268, 268, 277, 282, 317, 341, 380, 416, 419, 428, 428, 516, 539, 548, 560, 591, 591, 645, 694, 800, 800, 804, 816, 839, 856, 924, 924], "q = (0, 1/2, 1/2)": [42, 53, 65, 68, 81, 90, 109, 109, 127, 133, 188, 208, 231, 234, 269, 270, 285, 300, 307, 329, 352, 386, 391, 393, 396, 440, 494, 496, 509, 572, 610, 649, 670, 715, 798, 803, 819, 823, 838, 860, 902, 910], "q = (1/2, 1/2, 1/2)": [51, 54, 62, 64, 80, 87, 100, 116, 117, 143, 186, 217, 234, 236, 269, 274, 280, 288, 301, 345, 365, 375, 377, 409, 413, 414, 480, 490, 548, 550, 628, 640, 680, 696, 800, 803, 819, 821, 849, 851, 905, 907], "q = (1/2, 0, 1) ≡ (1/2, 1, 0)": [54, 54, 56, 56, 80, 80, 100, 100, 179, 179, 208, 208, 236, 236, 253, 253, 274, 274, 313, 313, 356, 356, 400, 400, 458, 458, 508, 508, 562, 562, 591, 591, 668, 668, 802, 802, 810, 810, 842, 842, 926, 926]}, "dispersion_cm-1": {"(ζ, 0, 0)": {"ζ = 0": [0, 0, 0, 51, 68, 79, 99, 121, 144, 144, 151, 157, 208, 224, 276, 288, 294, 296, 353, 367, 371, 392, 399, 413, 436, 456, 465, 471, 550, 572, 620, 624, 671, 677, 788, 801, 805, 812, 863, 884, 889, 892], "ζ = 1/4*": [23, 28, 43, 58, 68, 89, 97, 123, 133, 148, 150, 152, 215, 224, 254, 264, 309, 310, 360, 372, 372, 391, 394, 417, 432, 439, 470, 479, 552, 568, 620, 623, 672, 676, 791, 801, 805, 808, 868, 883, 888, 891], "ζ = 1/2": [37, 37, 54, 54, 89, 89, 109, 109, 138, 138, 150, 150, 226, 226, 241, 241, 317, 317, 367, 367, 385, 385, 407, 407, 427, 427, 479, 479, 559, 559, 622, 622, 674, 674, 798, 798, 804, 804, 876, 876, 889, 889]}, "(0, ζ, 0)": {"ζ = 0": [0, 0, 0, 54, 63, 79, 96, 99, 128, 144, 151, 159, 208, 224, 276, 288, 294, 295, 353, 365, 367, 371, 393, 413, 436, 465, 471, 494, 550, 574, 620, 624, 641, 700, 780, 801, 805, 811, 839, 863, 888, 950], "ζ = 1/2*": [36, 39, 58, 68, 74, 90, 107, 116, 127, 161, 184, 186, 228, 229, 240, 264, 286, 308, 310, 351, 361, 365, 404, 418, 429, 458, 492, 497, 557, 578, 596, 618, 643, 696, 791, 802, 805, 814, 843, 845, 912, 939], "ζ = 1": [40, 53, 54, 64, 87, 97, 98, 150, 161, 203, 207, 212, 228, 232, 235, 268, 268, 277, 282, 317, 341, 380, 416, 419, 428, 428, 516, 539, 548, 560, 591, 591, 645, 694, 800, 800, 804, 816, 839, 856, 924, 924]}, "(0, 0, ζ)": {"ζ = 0": [0, 0, 0, 51, 54, 83, 96, 99, 121, 144, 144, 176, 208, 224, 276, 294, 295, 297, 353, 365, 367, 371, 392, 436, 436, 444, 465, 472, 554, 572, 620, 641, 677, 677, 780, 801, 811, 812, 863, 882, 888, 892], "ζ = 1/2*": [41, 48, 67, 69, 79, 89, 111, 118, 158, 164, 174, 175, 219, 222, 244, 275, 306, 307, 317, 327, 367, 376, 383, 402, 402, 437, 492, 498, 500, 569, 607, 653, 670, 723, 798, 802, 815, 822, 850, 858, 901, 902], "ζ = 1": [40, 53, 54, 64, 87, 97, 98, 150, 161, 203, 207, 212, 228, 232, 235, 268, 268, 277, 282, 317, 341, 380, 416, 419, 428, 428, 516, 539, 548, 560, 591, 591, 645, 694, 800, 800, 804, 816, 839, 856, 924, 924]}}, "density_of_states": {"bin_width_cm-1": 50, "percent_of_modes": [3, 12, 7, 5, 7, 7, 6, 7, 7, 3, 4, 3, 4, 3, 1, 2, 10, 3, 4]}, "mean_frequency_cm-1": 413, "mean_frequency_by_element_cm-1": {"Pb": 80, "Al": 480, "O": 462}, "debye_temperature_of_the_mean_frequency_K": 792, "widest_gap_cm-1": 48, "branch_groups": [{"branches": 34, "range_cm-1": [0, 732], "kinetic_energy_percent": {"O": 53, "Al": 30, "Pb": 18}}, {"branches": 4, "range_cm-1": [780, 823], "kinetic_energy_percent": {"O": 74, "Al": 26}}, {"branches": 4, "range_cm-1": [837, 950], "kinetic_energy_percent": {"O": 78, "Al": 22}}], "zero_point_energy_meV_per_atom": 76.7, "vibrational_free_energy_meV_per_atom": {"50 K": 76, "100 K": 74, "200 K": 64, "298 K": 46, "600 K": -40, "1000 K": -208}, "vibrational_entropy_J_per_K_mol_atoms": {"50 K": 2.4, "100 K": 6.3, "200 K": 13.7, "298 K": 19.9, "600 K": 34.1, "1000 K": 46.0}, "isochoric_heat_capacity_J_per_K_mol_atoms": {"50 K": 3.9, "100 K": 7.8, "200 K": 13.8, "298 K": 17.6, "600 K": 22.4, "1000 K": 23.9}, "isochoric_specific_heat_at_298_K_J_per_g_K": 0.379, "mean_on_site_force_constant_N_per_m": {"Pb": 120, "Al": 453, "O": 266}, "rms_displacement_along_one_axis_at_298_K_Å": {"Pb": 0.097, "Al": 0.076, "O": 0.101}, "rms_displacement_along_one_axis_at_0_K_Å": {"Pb": 0.036, "Al": 0.044, "O": 0.06}, "rms_displacement_by_axis_at_298_K_Å": {"Pb": {"a": 0.107, "b": 0.086, "c": 0.098}, "Al": {"a": 0.079, "b": 0.077, "c": 0.072}, "O": {"a": 0.11, "b": 0.103, "c": 0.088}}}, "ground_state": {"method": "r²SCAN", "program": "dft", "energy_above_hull_meV_per_atom": 6, "magnetic_order": "none"}, "notes_on_the_results": {"notes": ["For the interpolation, each force constant, apart from the dipoles' part, which is summed by Ewald's method, is shared among its pair's periodic images, with weights that fall as the seventh power of their distance, and the shares are then adjusted to meet Born and Huang's conditions of rotational invariance and zero stress. That leaves the modes at the superlattice's own wavevectors as they were calculated.", "The zone's boundary is listed only where a wave doubles the cell. The softest mode there has 72% of its kinetic energy on Pb, 18% on O and 10% on Al. O moves furthest.", "The dispersion's lines are in the reciprocal axes of the conventional cell, and run from Γ up to the wave that doubles the primitive cell. A point with * is interpolated, which is least sure for the lowest branches, and can make a real mode imaginary, or an imaginary one real. At ζ = 0 the longitudinal modes have their shift for that direction."]}, "run_times": {"this_property": ["r²SCAN single point, 25 runs (14 atoms, 64 k-points): 11 to 25 s each on 4 vCPUs (AMD EPYC), summing to 6.3 min.", "r²SCAN single point, 78 runs (28 atoms, 32 k-points): 7 to 13 s each on 16 vCPUs, summing to 13 min.", "r²SCAN DFPT permittivity and Born charges with their ground state (14 atoms, 48 k-points, further k-points of its own for the field's response): 10 s on 16 vCPUs (AMD EPYC).", "phonopy, phonon spectrum and thermal properties from given force constants (14 atoms): 5 s on 4 vCPUs (AMD EPYC).", "phonopy, phonon spectrum and thermal properties from given force constants (14 atoms): 30 s on 1 vCPU (Intel Xeon).", "phonopy, phonon density of states from given force constants (14 atoms): 11 s on 1 vCPU (Intel Xeon).", "phonopy, phonon dispersion from given force constants (14 atoms): 1 s on 1 vCPU (Intel Xeon).", "Together these used 4.0 vCPU-hours."]}}